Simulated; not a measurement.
{"formula": "Sc2VTe4", "space_group": "Cm", "property": "relaxed structure and formation energy", "method": {"name": "r²SCAN+rVV10", "program": "dft", "known_error": "On compounds with a large volume per atom in our tests, it missed measured formation enthalpies by 0.06 eV per atom and volumes by 1.7% on average. Its competing phases and elements may have used any of our builds. Put on one zero, their energies agreed within 0.13 meV per atom in nine of ten, but about one magnetic run in fifty ended in another state."}, "notes": ["A learned potential took the relaxation's first steps, and DFT finished it. No distortion of lower symmetry was looked for, except any that an order of spins or orbitals brings, so the crystal may be unstable against one.", "The values with spin–orbit coupling rest on a further run, with no atom moved and the spins started along c. All the others leave it out.", "The hull is built from a list of measured and predicted phases of these elements, in the same method. Most of those were relaxed by a learned potential and then loosely by DFT, which in a few left the potential's cell as it was.", "In our tests the cohesive energies of 22 transition metals missed by 0.4 eV per atom on average, and a compound carries its elements' errors in proportion.", "A label such as Sc1 counts that element's sites, in the structure's order.", "Our list of phases has no other structure of this formula, so none was compared.", "Its gap is called direct or indirect in the zone of the magnetic cell, which is twice as large as the crystal's primitive cell and folds its bands.", "Without a U, the gap in r²SCAN+rVV10 of a compound with moments on an open d shell can be several times too narrow.", "With spin–orbit coupling a gap in r²SCAN+rVV10 is usually too narrow, so it needn't be nearer the real one than the gap without.", "r²SCAN+rVV10 can choose the wrong magnetic order, or give one to a crystal that really has none."], "values": {"formation_energy_eV_per_atom": -1.2, "energy_above_hull_meV_per_atom": 11, "cohesive_energy_eV_per_atom": 4.54, "band_gap_eV": 0.57, "gap_is_direct": false, "least_direct_gap_eV": 0.6, "density_g_per_cm3": 5.63, "volume_Å3_per_atom": 27.42, "magnetic_order": "antiferromagnetic", "kind_of_order_is_decided_in_this_method": true, "net_moment_μB_per_formula_unit": 0.0, "formation_energy_with_spin_orbit_eV_per_atom": -1.191, "band_gap_with_spin_orbit_eV": 0.29, "dimensions_of_bonding": 3, "is_polar": true, "nearest_neighbours_Å": {"V–Te": 2.81, "Sc–Te": 2.83}, "neighbours": {"Sc1": "6 Te (3 at 2.83, 1 at 2.99 and 2 at 3.00 Å) and 1 Sc at 3.47 Å [ScTe₆ octahedron, angles 80 to 98°]", "Sc2": "6 Te (1 at 2.86, 3 at 2.90 and 2 at 2.97 Å), 1 V at 3.37 Å and 1 Sc at 3.47 Å [ScTe₆ octahedron, angles 86 to 93°]", "V": "6 Te at 2.81 to 2.92 Å and 1 Sc at 3.37 Å [VTe₆ octahedron, angles 83 to 98°]", "Te1": "2 V at 2.81 Å and 2 Sc at 2.83 and 2.90 Å", "Te2": "3 Sc (2 at 2.83 and 1 at 2.86 Å) and 1 V at 2.85 Å", "Te3": "1 V at 2.92 Å and 4 Sc (2 at 2.97 and 2 at 3.00 Å)", "Te4": "2 V at 2.90 Å and 3 Sc (2 at 2.90 and 1 at 2.99 Å)"}, "lowest_mixture_of_other_formulas": [{"formula": "Sc2Te3", "space_group": "Fddd", "share_of_atoms": 0.714, "formation_energy_eV_per_atom": -1.442, "structure_is_from": "the Materials Project"}, {"formula": "VTe", "space_group": "P6_3/mmc", "share_of_atoms": 0.286, "formation_energy_eV_per_atom": -0.633, "structure_is_from": "the Materials Project"}], "energy_above_that_mixture_meV_per_atom": 11}, "structure": {"cell": {"a": 14.959, "b": 4.059, "c": 7.108, "beta": 117.18}, "sites": [["Sc", "2a", 0, 0, 0], ["Sc", "2a", 0.2602, 0, 0.2872], ["V", "2a", 0.5125, 0, 0.5727], ["Te", "2a", 0.139, 0, 0.8323], ["Te", "2a", 0.3717, 0, 0.7386], ["Te", "2a", 0.6246, 0, 0.3267], ["Te", "2a", 0.8949, 0, 0.2702]], "relaxed_in": "r²SCAN+rVV10", "before_relaxation": {"source": "a calculated one, made by putting other elements into a structure from the Materials Project or the Crystallography Open Database and relaxing it with the learned potential PET-OMat", "space_group": "Cm", "cell": {"a": 15.001, "b": 4.098, "c": 7.111, "beta": 117.28}, "sites": [["Sc", "2a", 0, 0, 0], ["Sc", "2a", 0.2588, 0, 0.2855], ["V", "2a", 0.5104, 0, 0.5726], ["Te", "2a", 0.1363, 0, 0.8235], ["Te", "2a", 0.3711, 0, 0.7385], ["Te", "2a", 0.6235, 0, 0.3256], ["Te", "2a", 0.8961, 0, 0.2721]]}}, "notes_on_the_results": {"notes": ["Through its 6 Te, Sc1 shares a face with 1 Sc, edges with 2 Sc and 4 V, and corners with 6 Sc (Sc–Te–Sc 127 to 128°). Through its 6 Te, Sc2 shares faces with 1 Sc and 1 V, edges with 2 Sc, and corners with 6 Sc (Sc–Te–Sc 127 to 128°) and 6 V. Through its 6 Te, V shares a face with 1 Sc, edges with 4 Sc and 2 V, and corners with 6 Sc.", "The formation energy is relative to hcp Sc (ferromagnetic in r²SCAN+rVV10, unlike the real metal; the moments lower that metal by about 40 meV per Sc atom), bcc V and trigonal Te."]}, "run_times": {"relaxation_and_ground_state": ["r²SCAN+rVV10 single point, 4 runs (7 atoms): from 12 s (96 k-points, light settings) to 47 s (192 k-points, spin-polarised) on 4 vCPUs, summing to 1.9 min.", "r²SCAN+rVV10 single point, 8 runs (spin-polarised): from 11 s (7 atoms, 160 k-points, light settings) to 47 s (28 atoms, 40 k-points, light settings) on 16 vCPUs (AMD EPYC), summing to 2.5 min.", "r²SCAN+rVV10 relaxation (7 atoms, 96 k-points, spin-polarised, 5 steps): 83 s on 4 vCPUs (Intel Xeon Platinum 8375C).", "r²SCAN+rVV10 relaxation (14 atoms, 48 k-points, spin-polarised, 5 steps): 43 s on 16 vCPUs (AMD EPYC).", "r²SCAN+rVV10 single point with band energies, 3 runs (14 atoms, spin-polarised): from 15 s (48 k-points, bands at 11 k-points) to 96 s (120 k-points, bands at 203 k-points) on 16 vCPUs (AMD EPYC), summing to 2.8 min.", "r²SCAN+rVV10+SOC single point with band energies, 2 runs (14 atoms, 48 k-points): 3.4 min (bands at 11 k-points) and 28 min (with a search for the band edges over many further k-points) on 16 vCPUs (AMD EPYC).", "Together these used 10 vCPU-hours."]}}